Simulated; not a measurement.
{"reaction": "[AuCl₂(H₂O)₂]⁺ + Cl⁻ ⇌ [AuCl₃(H₂O)] + H₂O", "what": "Binding of Cl⁻, to give Au(III) with 3 × chloride, at a net charge of 0", "ligand": {"name": "chloride", "as_a_neutral_molecule": "HCl", "SMILES_without_its_movable_protons,_and_with_its_donors_numbered": "[Cl-:1]"}, "about": "An equilibrium in water at 25 °C and infinite dilution, of the sort that decides what wet etches, cleans and polishes dissolve and keep in solution. A complex here has one central atom, and is given in its lowest form found, with whatever number of bound waters that has. Ions and ligands are crossed to fill series, so many of these species would really precipitate, polymerise or react further, or form too slowly to be seen, and none of that is considered.", "series": ["Binding of Cl⁻, to give M(III) with 3 × chloride, at a net charge of 0", "Binding of L, with a charge of −1, to give Au(III) with 3 × L, at a net charge of 0", "Binding of Cl⁻, to give Au(III) with n × chloride, at a net charge of +3 − n"], "method": {"solvent": "There are two models of the water, both inside a continuum. The fuller one gives each solute 12 explicit outer waters, beyond any that are bound to its centre. The other has no outer waters. The continuum has no hydrogen bonds, and hydrates small or highly charged ions too weakly, so without outer waters a reaction that neutralises charge is often too favourable by many powers of ten.", "structures": "The learned potential OrbMol-v2, with a cheap continuum and corrections from DFT, searched the number of bound waters, the donors, the protons' places, the shape and the conformation. The lowest forms were then relaxed in B3LYP-D4 by PySCF, in C-PCM water with SMD's radii, with def2-SVP on H to F, def2-TZVP on heavier atoms (less the main groups' f functions), and diffuse functions on N, chalcogens and halogens. They were ranked by their free energy in ωB97M-V, the main method, less 8 kJ/mol for each bound water, which is our estimate of its gain from outer waters. The lowest was given outer waters, as were any close second and any likely form with one or two more bound waters, which may last only among outer ones. The lowest of those was then taken, by that method and the potential's vibrations, or by DFT's own where those were in doubt. It's used in every method. The model with no outer waters uses the form from which that cluster was begun, which needn't be its own lowest. Except under its clusters, a species is described below as it is with no outer waters.", "outer_waters": "The learned potential searched about 250 arrangements of the outer waters on that form, and B3LYP-D4 relaxed the whole of the likeliest cluster in which the solute keeps its protons and ligands. Its vibrations are from one-sided differences of DFT's forces, less the potential's estimate of their anharmonic error. A solute X has the chemical potential of X(H₂O)₁₂, less that of (H₂O)₁₂ at a twelfth of the liquid's concentration. One minimum so stands for the liquid's many arrangements. Bound waters may come off as it relaxes, which leaves more than 12 outer ones, and those further ones are subtracted at water's own chemical potential. The solute's conformation isn't searched again among the waters, so it may keep an inner hydrogen bond that they would really open. A free ligand, or an ion with only water's ligands, usually has the mean of two or three independent searches. Any CCSD(T) value with outer waters is ωB97M-V's, plus what CCSD(T) changes in the reaction without them, in which each proton is for this counted as H₃O⁺ less H₂O. There is none if a species has another form among the waters.", "free_energies": "All methods share the terms for nuclear motion: a rigid rotor with B3LYP-D4's unscaled harmonic vibrations, from differences of its forces, with Grimme's free-rotor entropy for modes under about 100 cm⁻¹. Small imaginary wavenumbers, which waters' nearly free turns often give, count as real. The terms include the spin's multiplicity and the symmetry number, which for a complex and its clusters is that of its donors on the nearest ideal polyhedron, halved if it's chiral and its ligand isn't. A linear complex has the whole molecule's, if that is larger. Other forms, conformers and orbital degeneracy aren't counted. Solutes are at 1 mol/L, and water is the pure liquid.", "energies": "Final energies are single points by PySCF, in the def2-TZVPD basis with density fitting, in SMD's continuum of water at 25 °C, with SMD18's radii for Br and I and at least 2 Å for each metal. Elements past Kr have def2's scalar-relativistic core potentials, and there is no other relativity, no spin–orbit coupling and no counterpoise correction. The second continuum is C-PCM, with 1.2 times the van der Waals radii (1.32 Å for H, and at least 2.4 Å for metals) and no surface tensions. The values in a vacuum are on the same structures. There most ions with two or more negative charges don't bind their last electrons, which only the basis holds in. CCSD(T) is a composite estimate of its basis limit in a vacuum, with ωB97M-V's solvation energy added: Hartree–Fock in quadruple zeta, MP2's correlation extrapolated from triple and quadruple zeta (both by PySCF), and Psi4's DLPNO-CCSD(T) less its local MP2 in triple zeta, with its normal cut-offs, but for a tight one on pairs and looser ones on triples. The bases are jun-cc-pV(n+d)Z for H, B to F and Al to Cl, cc-pwCVnZ for the d block, and aug-cc-pwCVnZ less its highest diffuse shell for the heavier p block, with core potentials from Cu on. The d block's outer cores and the heavier p block's d shells are correlated, and other cores are frozen. On 14 small reactions of ours, the local approximation was 0.014 eV (0.6% of their mean size) from canonical CCSD(T) on average, and at most 0.04 eV (3%), and bound every complex a little too weakly.", "water": "With outer waters, a water molecule's chemical potential is the step from (H₂O)₁₂ to (H₂O)₁₃, by the means of about 16 searches of each. Without them, it's that of one molecule in the continuum, at 55.34 mol/L.", "properties": "Charges, spins and Wiberg's bond orders are of ωB97M-V's orbitals in SMD, in intrinsic atomic orbitals that are built on the free atoms' Hartree–Fock orbitals. The frontier levels are that calculation's too, where the lowest empty one is often a diffuse state, and the dipole is about the centre of mass.", "tests": "Of 464 species that were searched again with twice the starts, 13 came out over 14 kJ/mol lower with outer waters, which is 2.5 powers of ten in a constant, and 13 as much higher. The largest fall was 25 kJ/mol. Of 925 searches of outer waters on ions that had several, 1 ended over 25 kJ/mol above their middle one, or the lower of two. Such a stray is left out, but wouldn't be noticed in a complex with a ligand, which nearly always has only one. In 189 reactions with no outer waters, ωB97M-V/def2-QZVPPD was 2.9 kJ/mol from the main method on average (4.2% of their free energies' mean size). In 189 reactions with no outer waters, ωB97M-V by Psi4 was 0.9 kJ/mol from the main method on average (1.3% of their free energies' mean size).", "runs": "The runs below include those on rival forms, whose warnings needn't apply to the forms that are used."}, "results": [{"model": "with 12 outer waters", "equation": "[AuCl₂(H₂O)₂]⁺ + Cl⁻ ⇌ [AuCl₃(H₂O)] + H₂O", "known_error": "Against 553 binding constants that were measured, or follow from measured constants, ωB97M-V's values with 12 outer waters were 2.5 powers of ten off on average (50% of their mean size), with a mean error of +1.8. The other methods' average misses were: PBE0-D3(BJ) 3.3, r²SCAN-D4 2.9, CCSD(T) 2.5 (on 131). Between like-charged cases that differ only in the ion or the ligand, the 2741 changes were off by 67% of their measured mean size, and 92% of the 1754 of a power of ten or more had the right sign. Within one oxidation state, the 2708 changes were off by 67% of their measured mean size, and 92% of the 1736 of a power of ten or more had the right sign. The check of ωB97M-V, whose marks were 2 powers of ten, 50% and 85%, was missed. For the 270 with a ligand that we class, like this one, as binding by one donor, the mean error was +0.3, with a standard deviation of 1.9. For the 47 with this case's charges, the mean error was +0.0, with a standard deviation of 2.1. For the 39 with this ligand, the mean error was −1.0, with a standard deviation of 2.0. Too few have this ion to give an error for those.", "scatter": "Independent searches of one solute's outer waters scatter by about 6 kJ/mol, which here is a standard deviation of about 1.5 in the value.", "log₁₀ K of binding": {"ωB97M-V": 3.2, "PBE0-D3(BJ)": 4.3, "r²SCAN-D4": 2.6, "CCSD(T)": 4.8}, "agreement": "The 4 methods agree in sign, and span 2.2, or 69% of ωB97M-V's value. They share the structures and the model of the water, whose errors aren't in that spread."}, {"model": "with no outer waters", "equation": "[AuCl₂(H₂O)₂]⁺ + Cl⁻ ⇌ [AuCl₃(H₂O)] + H₂O", "known_error": "Against 553 binding constants that were measured, or follow from measured constants, ωB97M-V's values with no outer waters were 9.3 powers of ten off on average (185% of their mean size), with a mean error of +9.3. The other methods' average misses were: PBE0-D3(BJ) 10.0, r²SCAN-D4 10.1, LC-ωPBE-D3(BJ) 10.4, CCSD(T) 9.1 (on 188). Between like-charged cases that differ only in the ion or the ligand, the 2741 changes were off by 121% of their measured mean size, and 93% of the 1754 of a power of ten or more had the right sign. Within one oxidation state, the 2708 changes were off by 120% of their measured mean size, and 93% of the 1736 of a power of ten or more had the right sign. The check of ωB97M-V, whose marks were 2 powers of ten, 50% and 85%, was missed. For the 270 with a ligand that we class, like this one, as binding by one donor, the mean error was +6.9, with a standard deviation of 5.1. For the 47 with this case's charges, the mean error was +7.4, with a standard deviation of 4.2. For the 39 with this ligand, the mean error was +8.3, with a standard deviation of 4.2. Too few have this ion to give an error for those.", "log₁₀ K of binding": {"ωB97M-V": 19.0, "PBE0-D3(BJ)": 20.3, "r²SCAN-D4": 20.0, "LC-ωPBE-D3(BJ)": 19.3, "CCSD(T)": 20.6}, "agreement": "The 5 methods agree in sign, and span 1.6, or 8% of ωB97M-V's value. They share the structures and the model of the water, whose errors aren't in that spread.", "in_another_continuum": {"ωB97M-V in C-PCM": 19.2}}], "free_energy's_parts_kJ_per_mol": {"ωB97M-V energy in a vacuum": -613.4, "ωB97M-V SMD solvation": 508.9, "B3LYP-D4 nuclear motion, with spin and symmetry": -4.0, "total with no outer waters": -108.5, "ωB97M-V change to the model with outer waters": 90.5, "total with 12 outer waters": -18.0}, "species": [{"species": "[AuCl₂(H₂O)₂]⁺", "spin": "singlet", "spins_tried": ["singlet"], "coordination_number": 4, "shape": "square planar", "opposite_each_other": ["Cl and H₂O", "Cl and H₂O"], "bonds_to_the_centre": [{"donor": "Cl", "B3LYP-D4_lengths_Å": [2.269, 2.269], "ωB97M-V_bond_orders": [0.62, 0.62]}, {"donor": "H₂O", "B3LYP-D4_lengths_Å": [2.089, 2.09], "ωB97M-V_bond_orders": [0.26, 0.26]}], "ωB97M-V_charges_e": {"Au": 1.3, "Cl, on average": -0.38, "H₂O, on average": 0.24}, "most_positive_proton": {"on": "O", "ωB97M-V_charge_e": 0.468, "B3LYP-D4_bond_length_Å": 0.978}, "ωB97M-V_levels_eV": {"highest filled": -11.3, "lowest empty": -2.807}, "ωB97M-V_dipole_D": 11.5, "ωB97M-V_SMD_solvation_energy_kJ_per_mol": -342.8, "CCSD_T1_diagnostic": 0.0142, "B3LYP-D4_zero_point_energy_kJ_per_mol": 140.3, "symmetry_number": 2, "searched": {"relaxations by the learned potential": 264, "constitutions ranked by DFT": 4, "forms that DFT began to relax": 5}, "its_clusters_with_outer_waters": [{"hydrogen_bonds_given_to_the_outer_waters": 4, "hydrogen_bonds_taken_from_them": 1, "ωB97M-V_charge_on_them_e": 0.5, "B3LYP-D4_bonds_to_the_centre_Å": {"Cl": [2.287, 2.291], "H₂O": [2.046, 2.051]}, "ωB97M-V_chemical_potential_less_that_with_no_outer_waters_kJ_per_mol": -51.4}]}, {"species": "Cl⁻", "spin": "singlet", "ωB97M-V_most_negative_donor's_charge_e": -1.0, "ωB97M-V_levels_eV": {"highest filled": -8.9, "lowest empty": 2.17}, "ωB97M-V_dipole_D": 0.0, "ωB97M-V_SMD_solvation_energy_kJ_per_mol": -269.7, "CCSD_T1_diagnostic": 0.0066, "B3LYP-D4_zero_point_energy_kJ_per_mol": 0.0, "symmetry_number": 1, "its_clusters_with_outer_waters": [{"hydrogen_bonds_given_to_the_outer_waters": 0, "hydrogen_bonds_taken_from_them": 4, "ωB97M-V_charge_on_them_e": -0.25, "ωB97M-V_chemical_potential_less_that_with_no_outer_waters_kJ_per_mol": -32.2}, {"hydrogen_bonds_given_to_the_outer_waters": 0, "hydrogen_bonds_taken_from_them": 4, "ωB97M-V_charge_on_them_e": -0.27, "ωB97M-V_chemical_potential_less_that_with_no_outer_waters_kJ_per_mol": -30.5}, {"hydrogen_bonds_given_to_the_outer_waters": 0, "hydrogen_bonds_taken_from_them": 4, "ωB97M-V_charge_on_them_e": -0.26, "ωB97M-V_chemical_potential_less_that_with_no_outer_waters_kJ_per_mol": -31.9}]}, {"species": "[AuCl₃(H₂O)]", "spin": "singlet", "spins_tried": ["singlet"], "coordination_number": 4, "shape": "square planar", "opposite_each_other": ["Cl and Cl", "Cl and H₂O"], "bonds_to_the_centre": [{"donor": "Cl", "B3LYP-D4_lengths_Å": [2.274, 2.324, 2.325], "ωB97M-V_bond_orders": [0.61, 0.46, 0.46]}, {"donor": "H₂O", "B3LYP-D4_lengths_Å": [2.101], "ωB97M-V_bond_orders": [0.25]}], "ωB97M-V_charges_e": {"Au": 1.2, "Cl, on average": -0.47, "H₂O": 0.22}, "most_positive_proton": {"on": "O", "ωB97M-V_charge_e": 0.458, "B3LYP-D4_bond_length_Å": 0.978}, "ωB97M-V_levels_eV": {"highest filled": -10.664, "lowest empty": -2.489}, "ωB97M-V_dipole_D": 8.38, "ωB97M-V_SMD_solvation_energy_kJ_per_mol": -72.8, "CCSD_T1_diagnostic": 0.0142, "B3LYP-D4_zero_point_energy_kJ_per_mol": 76.5, "symmetry_number": 2, "searched": {"relaxations by the learned potential": 352, "constitutions ranked by DFT": 6, "forms that DFT began to relax": 3}, "B3LYP-D4_harmonic_wavenumbers_cm⁻¹": "94 143 146 148 179 195 315 343 362 421 652 804 1585 3665 3734", "B3LYP-D4_atoms_Å": "Au 0.000 0.000 0.000; Cl 0.058 -2.019 1.150; Cl 2.153 0.450 0.577; Cl -0.154 1.996 -1.181; O -1.966 -0.450 -0.590; H -2.438 -1.005 0.061; H -2.517 0.348 -0.715", "its_clusters_with_outer_waters": [{"hydrogen_bonds_given_to_the_outer_waters": 2, "hydrogen_bonds_taken_from_them": 1, "ωB97M-V_charge_on_them_e": 0.21, "B3LYP-D4_bonds_to_the_centre_Å": {"Cl": [2.29, 2.327, 2.327], "H₂O": [2.059]}, "ωB97M-V_chemical_potential_less_that_with_no_outer_waters_kJ_per_mol": -1.5}], "the_first_cluster's_B3LYP-D4_atoms_Å": "Au 0.000 0.000 0.000; Cl -1.351 1.770 -0.676; Cl -0.180 0.660 2.185; Cl 1.384 -1.768 0.609; O 0.215 -0.579 -1.965; H 0.233 -1.597 -2.065; H -0.543 -0.265 -2.586; O 1.262 -0.466 -6.520; H 1.478 -0.524 -7.482; H 2.129 -0.393 -6.037; O 0.276 -2.992 -6.205; H 0.887 -3.466 -5.595; H 0.638 -2.069 -6.257; O 1.893 -4.147 -4.238; H 1.314 -3.861 -3.490; H 1.941 -5.113 -4.178; O 0.100 -3.116 -2.425; H -0.206 -3.654 -1.678; H -0.664 -3.066 -3.074; O 0.755 -3.494 -8.862; H 0.587 -3.425 -7.888; H 1.436 -4.177 -8.955; O -1.731 -2.698 -4.311; H -1.100 -2.788 -5.066; H -1.806 -1.730 -4.161; O -0.399 1.431 -5.566; H -0.985 1.734 -6.275; H 0.209 0.768 -5.990; O 1.668 -0.915 -9.215; H 1.403 -1.868 -9.174; H 2.599 -0.923 -9.483; O -1.609 0.036 -3.652; H -1.208 0.597 -4.379; H -2.352 0.544 -3.293; O 4.292 -2.804 -4.323; H 4.835 -3.242 -4.996; H 3.457 -3.330 -4.288; O 3.543 -0.248 -5.085; H 3.211 0.167 -4.254; H 3.830 -1.154 -4.820; O 2.476 0.929 -2.819; H 1.730 0.367 -2.524; H 3.082 0.951 -2.064"}], "run_times": ["a search by a learned potential (OrbMol-v2, with a cheap continuum), with single points by B3LYP-D4 in C-PCM water in PySCF, 3 runs (3 to 10 atoms): 18 to 57 s each on 8 vCPUs (AMD EPYC, Intel Xeon).", "relaxation of the likeliest forms by B3LYP-D4 in C-PCM water, in PySCF, 3 runs (3 to 9 atoms): 17 to 429 s each on 4 vCPUs (AMD EPYC).", "a search by a learned potential (OrbMol-v2, with a cheap continuum), with single points and forces by B3LYP-D4 in C-PCM water in PySCF, 2 runs (9 to 10 atoms): 74 to 96 s each on 8 vCPUs (AMD EPYC, Intel Xeon).", "vibrations by B3LYP-D4 in C-PCM water, in PySCF, 3 runs (3 to 9 atoms): 5 to 343 s each on 4 vCPUs (AMD EPYC).", "def2-TZVPD single points in PySCF, in four functionals in SMD water, and in ωB97M-V also in C-PCM and a vacuum, 7 runs (1 to 9 atoms): 9 to 226 s each on 4 vCPUs (AMD EPYC).", "a search of outer waters by a learned potential (OrbMol-v2, with a cheap continuum), 5 runs (37 to 45 atoms): 419 to 860 s each on 32 vCPUs (AMD EPYC).", "relaxation with outer waters by B3LYP-D4 in C-PCM water, in PySCF, 5 runs (37 to 45 atoms): 310 to 780 s each on 16 vCPUs (AMD EPYC, Intel Xeon).", "vibrations with outer waters by B3LYP-D4 in C-PCM water, in PySCF, 7 runs (37 to 45 atoms): 642 to 1,429 s each on 32 vCPUs (AMD EPYC, Intel Xeon).", "def2-TZVPD single points in PySCF, in three functionals in SMD water, 2 runs (43 to 45 atoms): 788 to 924 s each on 16 vCPUs (AMD EPYC).", "single point by B3LYP-D4 in C-PCM water, in PySCF (1 atoms): 11 s on 4 vCPUs (AMD EPYC).", "def2-TZVPD single points in PySCF, in three functionals in SMD water, 3 runs (37 atoms): 535 to 639 s each on 8 vCPUs (AMD EPYC, Intel Xeon)."]}